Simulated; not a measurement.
{"formula": "ScTa(PO4)2(SO4)", "space_group": "Cc", "property": "Bader charges", "method": {"name": "r²SCAN, with Bader's analysis of the density", "program": "our DFT code", "known_error": "In our tests on over 100 crystals, our DFT code's and VASP's mean charges of an element differed by 0.01 e in the median, and by about 0.3 e at most, in perchlorates, where our DFT code's match a calculation with all the electrons."}, "notes": ["Sites are numbered by element in the order of the structure's list, and are given only where an element's atoms differ by 0.05 e or more.", "A Bader charge is not an oxidation state: in a salt it's usually smaller, and in an alloy it also counts how the atoms share the space.", "Our own script averages the atoms' charges, and gives any maximum of the density on a bond between two like atoms of a non-metal or metalloid to those atoms.", "The values leave out spin–orbit coupling.", "The remaining notes are on the crystal's structure and ground state.", "In a wide-gap oxide of Ti, V, Nb, Ta, Mo or W, the gap in r²SCAN is typically 0 to 15% below the measured edge of absorption, by our tests."], "structure": {"cell": {"a": 15.18, "b": 8.751, "c": 9.067, "beta": 124.71}, "sites": [["Sc", "4a", -0.0054, 0.2489, -0.0081], ["Ta", "4a", 0.2143, 0.2593, 0.6401], ["P", "4a", 0.1087, 0.4689, 0.8177], ["P", "4a", 0.4621, 0.3881, 0.8112], ["S", "4a", 0.2474, 0.0949, 0.3266], ["O", "4a", 0.0345, 0.4352, 0.1575], ["O", "4a", 0.0551, 0.3591, 0.8687], ["O", "4a", 0.067, 0.1875, 0.4737], ["O", "4a", 0.1511, 0.1647, 0.1777], ["O", "4a", 0.1889, 0.4257, 0.4818], ["O", "4a", 0.1835, 0.3763, 0.7812], ["O", "4a", 0.256, 0.1181, 0.4972], ["O", "4a", 0.2424, 0.0745, 0.7995], ["O", "4a", 0.3404, 0.1532, 0.3374], ["O", "4a", 0.3662, 0.3038, 0.7968], ["O", "4a", 0.4594, 0.4455, 0.3478], ["O", "4a", 0.453, 0.3607, 0.6402]], "relaxed_in": "r²SCAN", "starting_structure": "a calculated one from the Materials Project"}, "values": {"mean_charges_e": {"Sc": 2.25, "Ta": 3.14, "P": 3.91, "S": 4.17, "O": -1.45}, "charges_of_unlike_sites_e": {"O1": -1.53, "O2": -1.52, "O3": -1.44, "O4": -1.43, "O5": -1.42, "O6": -1.39, "O7": -1.4, "O8": -1.39, "O9": -1.41, "O10": -1.42, "O11": -1.52, "O12": -1.52}, "mean_basin_volumes_Å3": {"Sc": 8.2, "Ta": 9.1, "P": 2.8, "S": 3.4, "O": 16.6}}, "ground_state": {"method": "r²SCAN", "program": "our DFT code", "energy_above_hull_meV_per_atom": 17, "magnetic_order": "none"}, "notes_on_the_results": {"notes": ["The basins leave out 9% of the cell, where the density is under 0.001 electrons per bohr³."]}, "run_times": {"this_property": ["Our DFT code, r²SCAN single point with Bader charges (34 atoms, 72 k-points): 31 s on 16 vCPUs (AMD EPYC)."]}}